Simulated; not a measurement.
{"formula": "InGeS3", "space_group": "C2/m", "property": "Seebeck coefficient against doping and temperature", "of": {"carriers": "holes"}, "method": {"name": "Boltzmann equation at a constant relaxation time, on r²SCAN's bands with spin–orbit coupling and without rVV10", "program": "The DFT code and BoltzTraP2 26.3.1", "known_error": "In our tests on 18 doped crystals with gaps under 1 eV in r²SCAN, it missed 76 measured coefficients by 24 μV/K in the median, and nine in ten by under 100. Our checks add no k-points between the lines that a note describes, so a value can occasionally be off by several times what they show, above all where many bands cross near an edge, as in a supercell."}, "notes": ["Each mass is that of one parabolic band with as many holes and the same conductivity or Seebeck coefficient. Those are of the holes alone, and count the undoped crystal's own among them.", "The values without an axis are for grains of all orientations side by side. In so low a symmetry the axes are the conductivity's principal ones, which are found anew at each doping and temperature.", "While one sign of carrier conducts, the coefficient depends on how the relaxation time changes with energy, and not on its length. The second set of values has scattering in proportion to the density of states, which in doped crystals missed measurements by more, nearly always falling short, and sometimes had the wrong sign.", "The highest power factor is sought among the dopings of 10¹⁷ to 10²¹ per cm³ that give the coefficient the carriers' own sign, and leave the Fermi level within 0.5 eV of the gap.", "Doping only moves the Fermi level in the static crystal's bands, which is crude at 10²¹ per cm³. Phonon drag and polarons are left out, and whether the crystal can be so doped or so heated isn't calculated."], "caution": "Some of these results are doubtful; see the notes after them.", "structure": {"cell": {"a": 12.357, "b": 3.628, "c": 10.1, "beta": 90.83}, "sites": [["In", "4i", 0.0955, 0, 0.4294], ["Ge", "4i", 0.3999, 0, 0.201], ["S", "4i", 0.1456, 0, 0.9227], ["S", "4i", 0.3097, 0, 0.3903], ["S", "4i", 0.4227, 0, 0.7581]], "relaxed_in": "r²SCAN+rVV10", "starting_structure": "a calculated one from the Alexandria database"}, "values": {"net_doping_per_cm3": [1e+18, 1e+19, 1e+20, 1e+21], "seebeck_coefficient_microvolt_per_K": {"300 K": [614, 416, 225, 56], "600 K": [683, 486, 289, 98], "900 K": [21, 498, 321, 124]}, "seebeck_coefficient_with_scattering_by_density_of_states_microvolt_per_K": {"300 K": [556, 360, 181, 48], "600 K": [644, 456, 262, 83], "900 K": [-415, 409, 300, 111]}, "seebeck_coefficient_by_axis_microvolt_per_K": {"best conducting": {"300 K": [607, 409, 219, 57], "600 K": [681, 485, 288, 103], "900 K": [-100, 494, 325, 133]}, "second": {"300 K": [624, 426, 234, 58], "600 K": [688, 490, 292, 95], "900 K": [390, 509, 316, 112]}, "third": {"300 K": [623, 425, 230, 48], "600 K": [678, 481, 283, 88], "900 K": [33, 488, 311, 112]}}, "conductivity_over_relaxation_time_1e18_per_ohm_m_s": {"300 K": [0.022, 0.22, 2.1, 17], "600 K": [0.018, 0.18, 1.8, 15], "900 K": [0.038, 0.16, 1.6, 13]}, "conductivity_over_relaxation_time_by_axis_1e18_per_ohm_m_s": {"best conducting": {"300 K": [0.039, 0.39, 3.7, 28], "600 K": [0.031, 0.31, 3.0, 25], "900 K": [0.077, 0.27, 2.6, 23]}, "second": {"300 K": [0.02, 0.2, 2.0, 17], "600 K": [0.018, 0.18, 1.8, 15], "900 K": [0.025, 0.15, 1.5, 13]}, "third": {"300 K": [0.0074, 0.073, 0.72, 5.5], "600 K": [0.0061, 0.061, 0.6, 4.8], "900 K": [0.013, 0.052, 0.5, 4.1]}}, "undoped_seebeck_coefficient_microvolt_per_K": {"600 K": -521, "900 K": -385}, "undoped_seebeck_coefficient_with_scattering_by_density_of_states_microvolt_per_K": {"600 K": -770, "900 K": -534}, "undoped_seebeck_coefficient_by_axis_microvolt_per_K": {"best conducting": {"600 K": -612, "900 K": -459}, "second": {"600 K": -240, "900 K": -149}, "third": {"600 K": -378, "900 K": -192}}, "undoped_conductivity_over_relaxation_time_1e18_per_ohm_m_s": {"600 K": 0.0014, "900 K": 0.049}, "undoped_conductivity_over_relaxation_time_by_axis_1e18_per_ohm_m_s": {"best conducting": {"600 K": 0.003, "900 K": 0.11}, "second": {"600 K": 0.00071, "900 K": 0.022}, "third": {"600 K": 0.0005, "900 K": 0.015}}, "undoped_carriers_of_each_sign_per_cm3": {"600 K": 1.5e+16, "900 K": 5.9e+17}, "fermi_level_below_the_valence_band_top_eV": {"300 K": [-0.12, -0.06, 0.01, 0.13], "600 K": [-0.3, -0.18, -0.05, 0.11], "900 K": [-0.47, -0.31, -0.13, 0.09]}, "conductivity_mass_in_electron_masses": {"300 K": [1.3, 1.3, 1.3, 1.7], "600 K": [1.5, 1.5, 1.6, 1.9], "900 K": [1.8, 1.8, 1.8, 2.1]}, "seebeck_mass_in_electron_masses": {"300 K": [2.5, 2.5, 2.6, 1.9], "600 K": [2.2, 2.2, 2.2, 1.8], "900 K": [1.9, 1.9, 1.9, 1.6]}, "highest_power_factor_over_relaxation_time_1e10_W_per_m_K2_s": {"300 K": 12, "600 K": 20, "900 K": 24}, "doping_at_that_power_factor_per_cm3": {"300 K": 2e+20, "600 K": 4e+20, "900 K": 5e+20}, "seebeck_coefficient_at_that_power_factor_microvolt_per_K": {"300 K": 165, "600 K": 179, "900 K": 186}, "gap_of_these_bands_eV": 0.93}, "ground_state": {"method": "r²SCAN+rVV10", "program": "dft", "energy_above_hull_meV_per_atom": 87, "magnetic_order": "none"}, "notes_on_the_results": {"notes": ["The undoped crystal's own electrons and holes change the coefficient by 10 μV/K or more up to 10¹⁹ per cm³ at 900 K, and the second set's often at heavier doping and lower temperature too. Those values hang on the gap, and on giving electrons and holes the same relaxation time. r²SCAN usually makes a gap too narrow. HSE06 gives these bands a gap of 1.41 eV.", "The bands have a gap of 0.93 eV, against a gap of 0.93 eV without spin–orbit coupling.", "Within 0.3 eV of their top, the valence bands have maxima at a point near k = (0.01, 0.16, 0) (2 valleys). Here k is in the reciprocal axes of the conventional cell. Valleys with a barrier of under 15 meV between them count as one. Where two bands cross, the interpolation can make the crossing look like a valley.", "The sums count the calculated bands' states within 1.2 eV of the band edges, with BoltzTraP2's limit on the Fermi function's argument (fd._FD_XMAX) set to 60. For the second set, our script finds the mean squared velocity at each energy in bins of 0.005 meV, on up to eight randomly shifted k-meshes.", "BoltzTraP2 interpolated the bands from 1,637 k-points that symmetry leaves distinct, and misses further points near the edges by about 1 meV. The crystal's lattice planes lie up to 10.1 Å apart, so each k-point near a band edge was put on a line of 16 across the zone, at right angles to those planes. As a check, the sums were repeated with lines of half as many, and with a Fourier series that is smoother from one line to the next, each time with other random shifts. That changes the given tables of Seebeck coefficients and conductivities by 1% or less, with a coefficient's size taken as at least 86 μV/K and at most 500.", "The undoped values hang on the gap, and the coefficient above all on the assumption that electrons and holes have the same relaxation time. At 600 K they hold only for a perfect crystal, since a real one's defects can outnumber so few carriers. At 300 K so few carriers cross the gap that they aren't given.", "The remaining notes are on the crystal's structure and ground state.", "The crystal lies 87 meV per atom above another structure of this formula, one from our own calculations in space group R-3.", "At its size, the gap in r²SCAN+rVV10 is typically 20 to 40% too narrow, by our tests, and can be under half the real one."]}, "run_times": {"this_property": ["r²SCAN single point, 2 runs (10 atoms): 7 s (60 k-points) and 12 s (160 k-points) on 4 vCPUs (AMD EPYC).", "r²SCAN single point with band energies (10 atoms, 60 k-points, bands at 106 k-points): 8 s on 16 vCPUs (AMD EPYC).", "r²SCAN single point with band energies, 2 runs (10 atoms, 60 k-points): 12 s (bands at 22 k-points) and 14 s (bands at 26 k-points) on 4 vCPUs (AMD EPYC).", "r²SCAN+SOC single point with band energies, 3 runs (10 atoms, 60 k-points): from 17 s (bands at 50 k-points) to 87 s (bands at 262 k-points) on 16 vCPUs, summing to 2.0 min.", "r²SCAN+SOC single point with band energies, 5 runs (10 atoms, 60 k-points): from 76 s to 4.1 min (both of those: bands at 242 k-points) on 16 vCPUs (Intel Xeon), summing to 11 min.", "BoltzTraP2, band interpolation and Boltzmann transport, 3 runs (10 atoms, 7 bands): from 14 s (824 irreducible k-points) to 31 s (1,637 irreducible k-points) on 4 vCPUs (AMD EPYC), summing to 72 s.", "BoltzTraP2, band interpolation and search for valleys (10 atoms, 7 bands, 431 irreducible k-points): 4 s on 4 vCPUs (AMD EPYC).", "Together these used 3.6 vCPU-hours."]}}